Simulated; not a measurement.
{"formula": "BaThWN4", "space_group": "P2_1/m", "property": "spin–orbit splittings at the band edges", "method": {"name": "r²SCAN with spin–orbit coupling", "program": "dft", "known_error": "In our tests on 11 semiconductors with no atom heavier than tellurium, r²SCAN's split-off energies were typically 5% under the measured ones (in Carrier and Wei, arXiv:cond-mat/0403409), while its gaps are usually too narrow, and its spin splittings have had only one test against measurement (Sakano et al., arXiv:1205.3005)."}, "notes": ["The bands, and so the gap, were made self-consistent with spin–orbit coupling, with no atom moved.", "The crystal has an inversion, which with time reversal keeps every level twofold, so no band's spins are split.", "Coordinates of k are in the reciprocal axes of the conventional cell.", "The remaining notes are on the crystal's structure and ground state.", "The gap in r²SCAN is typically 20 to 30% too narrow, by our tests."], "values": {"r²SCAN_gap_without_the_coupling_eV": 2.71, "r²SCAN_gap_with_the_coupling_eV": 2.71, "valence_top_at": "near k = (0.5, 0, −0.12)", "conduction_bottom_at": "near k = (0.5, 0, −0.12)", "valence_spin_splitting_meV": 0, "valence_spin_splitting_coefficient_α_eV_Å": 0, "conduction_spin_splitting_meV": 0, "conduction_spin_splitting_coefficient_α_eV_Å": 0}, "structure": {"cell": {"a": 6.193, "b": 6.023, "c": 7.504, "beta": 107.16}, "sites": [["Ba", "2e", 0.2041, 0.25, 0.4229], ["Th", "2e", 0.2917, 0.25, 0.9494], ["W", "2e", 0.7534, 0.25, 0.8293], ["N", "2e", 0.9477, 0.25, 0.6802], ["N", "2e", 0.953, 0.25, 0.0631], ["N", "4f", 0.4464, 0.5103, 0.1926]], "relaxed_in": "r²SCAN", "starting_structure": "a calculated one from the Alexandria database"}, "ground_state": {"method": "r²SCAN", "program": "dft", "energy_above_hull_meV_per_atom": 41, "magnetic_order": "none"}, "notes_on_the_results": {"notes": ["Without the coupling, neither edge is a threefold level that lies clear of the other bands, so no split-off energy is given."]}, "run_times": {"this_property": ["r²SCAN+SOC single point with band energies (14 atoms, 36 k-points, with a search for the band edges over many further k-points): 20 s on 16 vCPUs (Intel Xeon)."]}}